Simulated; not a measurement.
{"formula": "Ca8Au2Ga", "space_group": "Cm", "property": "electric field gradients and quadrupole couplings", "method": {"name": "r²SCAN", "program": "dft", "known_error": "These runs use's own PAW data, which differ from the ground state's."}, "notes": ["The gradients are for atoms at rest. Vzz is the tensor's principal value of largest size. A coupling is the size of eQVzz/h, for the isotope's tabulated quadrupole moment Q (Stone, IAEA, INDC(NDS)-0833, 2021). A site's number counts its element's sites in the structure's order.", "Spin–orbit coupling is left out, which can move the gradients at and beside Au. In our tests it moved some heavy elements' by next to nothing, and Bi's in Bi₂Se₃ by over half."], "caution": "Some of these results are doubtful; see the notes after them.", "values": {"sites": {"Ca1": {"Vzz_1e21_V_per_m2": 2.38, "asymmetry": 0.58, "isotope": "43Ca", "quadrupole_coupling_size_MHz": 2.35, "highest_NQR_line_MHz": 0.486}, "Ca2": {"Vzz_1e21_V_per_m2": 2.72, "asymmetry": 0.74, "isotope": "43Ca", "quadrupole_coupling_size_MHz": 2.69, "highest_NQR_line_MHz": 0.542}, "Ca3": {"Vzz_1e21_V_per_m2": 2.91, "asymmetry": 0.41, "isotope": "43Ca", "quadrupole_coupling_size_MHz": 2.87, "highest_NQR_line_MHz": 0.604}, "Ca4": {"Vzz_1e21_V_per_m2": -1.62, "asymmetry": 0.53, "isotope": "43Ca", "quadrupole_coupling_size_MHz": 1.59, "highest_NQR_line_MHz": 0.331}, "Ca5": {"Vzz_1e21_V_per_m2": 3.03, "asymmetry": 0.49, "isotope": "43Ca", "quadrupole_coupling_size_MHz": 2.99, "highest_NQR_line_MHz": 0.624}, "Au": {"Vzz_1e21_V_per_m2": 7.03, "asymmetry": 0.24, "Vzz_axis": "at 28° to its shortest bond (to Ca)", "isotope": "197Au", "quadrupole_coupling_size_MHz": 92.9, "highest_NQR_line_MHz": 46.9}, "Ga": {"Vzz_1e21_V_per_m2": 3.79, "asymmetry": 0.0, "isotope": "69Ga", "quadrupole_coupling_size_MHz": 15.7, "highest_NQR_line_MHz": 7.83}}}, "structure": {"cell": {"a": 9.241, "b": 13.522, "c": 5.814, "beta": 105.12}, "sites": [["Ca", "2a", 0, 0, 0], ["Ca", "2a", 0.2676, 0, 0.6244], ["Ca", "4b", 0.1312, 0.267, 0.8099], ["Ca", "4b", 0.3301, 0.3694, 0.3914], ["Ca", "4b", 0.4371, 0.1303, 0.2149], ["Au", "4b", 0.1355, 0.1843, 0.3125], ["Ga", "2a", 0.632, 0, 0.8967]], "relaxed_in": "r²SCAN", "starting_structure": "a calculated one from the Alexandria database"}, "ground_state": {"method": "r²SCAN", "program": "dft", "energy_above_hull_meV_per_atom": 80, "magnetic_order": "none"}, "notes_on_the_results": {"notes": ["By Löwdin's projections in the DFT code, Au's d orbitals hold 9.66 electrons, and dxy + dx²−y² − (dxz + dyz)/2 − dz² is +0.01, with z along the axis of Vzz. These counts move charge from anions to cations, so they compare only between sites with like neighbours, and to about 0.03 electron. A positive imbalance makes Vzz more positive, but uneven p orbitals, which aren't counted, often outweigh it.", "The gradient at Au is less sure than the known error says. Those of linear gold(I) were 11 to 38% too small, and those of square-planar gold(III) up to 1.9 mm/s off, most of all where the measured one is near zero.", "At Ca1, Ca2, Ca3, Ca4, Ca5 and Ga, a coarser mesh of k-points may change the gradient by up to a quarter, or by 0.04 × 10²¹ V/m² where it is small."]}, "run_times": {"this_property": ["r²SCAN single point with electric field gradients (11 atoms, 588 k-points): 5.3 min on 4 vCPUs (Intel Xeon).", "r²SCAN single point with electric field gradients on a coarser k-mesh as a check (11 atoms, 288 k-points): 2.9 min on 4 vCPUs (Intel Xeon).", "r²SCAN single point (11 atoms, 288 k-points): 35 s on 16 vCPUs (AMD EPYC).", "Together these used 42 vCPU-minutes."]}}